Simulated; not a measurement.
{"formula": "CuFe2(AsO4)2(OH)2", "space_group": "P-1", "property": "refractive index and optical absorption", "method": {"name": "r²SCAN+U by independent particles, moved to HSE06's gap, without excitons, local fields, phonons or spin–orbit coupling", "program": "dft", "known_error": "We have no test on magnets, and in our tests on 54 other crystals with direct gaps over 1.2 eV, it missed the refractive index measured below the gap by 3% on average."}, "notes": ["In a magnet one shift for all transitions is crude, and those within an ion's own shell, which colour many such crystals, are missing.", "The onsets share the error of HSE06's gap. In our tests on 44 magnetic insulators of 3d metals, HSE06 missed the measured gap, mostly an edge of absorption, by 0.7 eV on average, and was usually too wide.", "The remaining notes are on the crystal's structure and ground state.", "r²SCAN+U can choose the wrong magnetic order, or give one to a crystal that really has none."], "caution": "Some of these results are doubtful; see the notes after them.", "structure": {"cell": {"a": 5.143, "b": 5.293, "c": 7.552, "alpha": 102.77, "beta": 104.02, "gamma": 102.44}, "sites": [["Cu", "1a", 0, 0, 0], ["Fe", "2i", 0.2267, 0.5915, 0.2237], ["H", "2i", 0.2648, 0.3369, 0.8738], ["As", "2i", 0.3182, 0.794, 0.6913], ["O", "2i", 0.0314, 0.7616, 0.772], ["O", "2i", 0.1206, 0.3327, 0.9372], ["O", "2i", 0.2085, 0.7889, 0.4629], ["O", "2i", 0.4411, 0.5295, 0.715], ["O", "2i", 0.4464, 0.911, 0.1709]], "relaxed_in": "r²SCAN+U (U = 2.5 eV on Fe)", "starting_structure": "a measured one from the Crystallography Open Database"}, "values": {"refractive_index_at_long_wavelengths": 1.85, "electronic_permittivity": 3.43, "refractive_index_at_589_nm": 1.89, "refractive_index_at_589_nm_by_polarisation": {"at 32° from a": 1.85, "at 38° from c": 1.91, "at 46° from b": 1.92}, "birefringence_at_long_wavelengths": 0.063, "birefringence_at_589_nm": 0.072, "abbe_number": 29, "onset_of_direct_absorption_at_1_per_μm_eV": 4.31, "onset_above_band_gap_eV": 0.41, "onset_of_direct_absorption_at_10_per_μm_eV": 4.42, "direct_absorption_at_589_nm_per_μm": 0, "efficiency_of_an_ideal_solar_cell_0.5_μm_thick_by_direct_absorption_percent": 0.0}, "ground_state": {"method": "r²SCAN+U", "program": "dft", "energy_above_hull_meV_per_atom": 0, "magnetic_order": "antiferromagnetic"}, "notes_on_the_results": {"notes": ["Every transition is moved up by 1.92 eV, which makes the least direct gap 3.90 eV, as in HSE06. That is also its band gap.", "The transition across r²SCAN+U's least direct gap is forbidden or nearly so: its Kane energy 2|p|²/m is under 0.01 eV. No transition at that point up to 3.0 eV higher has a mean Kane energy of 1 eV.", "Direct absorption that is under 1 per μm, but can still matter in a thick piece, begins at the least direct gap of 3.90 eV.", "Some polarisation reaches 1 per μm at 4.00 eV, but from 4.05 to 4.29 eV none does, and only at 4.34 eV do they all. The first polarisation lies at 35° from b and the last at 17° from a, 72° apart. In between, the strongest absorption falls back to 0.00 per μm, at 4.18 eV.", "Up to 11 eV, the mean ε₂, smoothed, has peaks of 0.85 at 4.5 eV and 3.5 at 5.8 eV.", "A weaker band lies below the main absorption, and the onset at 1 per μm may be either's.", "The remaining notes are on the crystal's structure and ground state.", "The crystal has moments on Cu, which has no U, and in our tests on such compounds the gap in r²SCAN+U was typically a third of HSE06's."]}, "run_times": {"this_property": ["HSE06 single point with band energies (34 atoms, 24 k-points, bands at 4 k-points, spin-polarised): 1.8 min on 16 vCPUs (AMD EPYC).", "r²SCAN+U single point with independent-particle optics, 2 runs (34 atoms, 112 k-points, spin-polarised): 67 s (1 k-point for the optics, 66 empty bands) and 61 min (108 empty bands) on 16 vCPUs (AMD EPYC).", "Together these used 17 vCPU-hours."]}}